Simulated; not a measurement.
{"formula": "Ba3Al2Si2", "space_group": "Immm", "property": "Bader charges", "method": {"name": "r²SCAN, with Bader's analysis of the density", "program": "our DFT code", "known_error": "In our tests on over 100 crystals, our DFT code's and VASP's mean charges of an element differed by 0.01 e in the median, and by about 0.3 e at most, in perchlorates, where our DFT code's match a calculation with all the electrons."}, "notes": ["A Bader charge is not an oxidation state: in a salt it's usually smaller, and in an alloy it also counts how the atoms share the space.", "Our own script averages the atoms' charges, and gives any maximum of the density on a bond between two like atoms of a non-metal or metalloid to those atoms.", "Electrons between the atoms, as in an electride, count as an atom's unless the density has a maximum there."], "caution": "The crystal's structure or ground state is in some doubt; see the notes after the results.", "structure": {"cell": {"a": 4.309, "b": 5.151, "c": 19.964}, "sites": [["Ba", "2a", 0, 0, 0], ["Ba", "4j", 0.5, 0, 0.1845], ["Al", "4i", 0, 0, 0.4348], ["Si", "4j", 0.5, 0, 0.3667]], "relaxed_in": "r²SCAN", "starting_structure": "a measured one from the Crystallography Open Database"}, "values": {"mean_charges_e": {"Ba": 1.16, "Al": 0.44, "Si": -2.18}, "mean_basin_volumes_Å3": {"Ba": 31.2, "Al": 20.8, "Si": 43.1}}, "ground_state": {"method": "r²SCAN", "program": "our DFT code", "energy_above_hull_meV_per_atom": 0, "magnetic_order": "none"}, "notes_on_the_results": {"notes": ["The remaining notes are on the crystal's structure and ground state.", "Its volume ends 6% larger than in the measured structure from which it began, which is beyond the usual error."]}, "run_times": {"this_property": ["Our DFT code, r²SCAN single point with Bader charges (7 atoms, 480 k-points): 20 s on 4 vCPUs (Intel Xeon)."]}}